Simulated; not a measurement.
{"formula": "Y2Ge2O7", "space_group": "P-1", "property": "spin–orbit splittings at the band edges", "method": {"name": "r²SCAN with spin–orbit coupling", "program": "dft", "known_error": "In our tests on 11 semiconductors with no atom heavier than tellurium, r²SCAN's split-off energies were typically 5% under the measured ones (in Carrier and Wei, arXiv:cond-mat/0403409), while its gaps are usually too narrow, and its spin splittings have had only one test against measurement (Sakano et al., arXiv:1205.3005)."}, "notes": ["The bands, and so the gap, were made self-consistent with spin–orbit coupling, with no atom moved.", "The crystal has an inversion, which with time reversal keeps every level twofold, so no band's spins are split.", "Coordinates of k are in the reciprocal axes of the conventional cell.", "The remaining notes are on the crystal's structure and ground state.", "The gap in r²SCAN is typically 20 to 30% too narrow, by our tests."], "structure": {"cell": {"a": 6.774, "b": 6.773, "c": 12.308, "alpha": 96.08, "beta": 91.44, "gamma": 91.88}, "sites": [["Y", "2i", 0.0409, 0.3348, 0.1138], ["Y", "2i", 0.1131, 0.1095, 0.3615], ["Y", "2i", 0.3101, 0.8354, 0.1161], ["Y", "2i", 0.3871, 0.1778, 0.6344], ["Ge", "2i", 0.1284, 0.6348, 0.3775], ["Ge", "2i", 0.1664, 0.1389, 0.8856], ["Ge", "2i", 0.3849, 0.7032, 0.5964], ["Ge", "2i", 0.4908, 0.6546, 0.8283], ["O", "2i", 0.0011, 0.3336, 0.9191], ["O", "2i", 0.0053, 0.0275, 0.1873], ["O", "2i", 0.0548, 0.2068, 0.571], ["O", "2i", 0.0543, 0.4142, 0.3019], ["O", "2i", 0.2217, 0.889, 0.6289], ["O", "2i", 0.2335, 0.0889, 0.0165], ["O", "2i", 0.2954, 0.7095, 0.9131], ["O", "2i", 0.2775, 0.8039, 0.3125], ["O", "2i", 0.2859, 0.5527, 0.4802], ["O", "2i", 0.3362, 0.4977, 0.1218], ["O", "2i", 0.3715, 0.2026, 0.8153], ["O", "2i", 0.4046, 0.528, 0.6926], ["O", "2i", 0.4157, 0.1604, 0.4503], ["O", "2i", 0.3889, 0.1436, 0.2242]], "relaxed_in": "r²SCAN", "starting_structure": "a calculated one from the Materials Project"}, "values": {"r²SCAN_gap_without_the_coupling_eV": 4.28, "r²SCAN_gap_with_the_coupling_eV": 4.28, "valence_top_at": "near k = (0, 0.5, −0.33)", "conduction_bottom_at": "Γ", "valence_spin_splitting_meV": 0, "valence_spin_splitting_coefficient_α_eV_Å": 0, "conduction_spin_splitting_meV": 0, "conduction_spin_splitting_coefficient_α_eV_Å": 0}, "ground_state": {"method": "r²SCAN", "program": "dft", "energy_above_hull_meV_per_atom": 31, "magnetic_order": "none"}, "notes_on_the_results": {"notes": ["Without the coupling, neither edge is a threefold level that lies clear of the other bands, so no split-off energy is given.", "The remaining notes are on the crystal's structure and ground state.", "The crystal lies 31 meV per atom above another structure of this formula, one from the Materials Project in space group Fd-3m.", "Another structure of this formula, a measured one (COD 2016209) in space group P4_32_12, lies 23 meV per atom below the crystal."]}, "run_times": {"this_property": ["r²SCAN+SOC single point with band energies (44 atoms, 18 k-points, with a search for the band edges over many further k-points): 31 s on 16 vCPUs (AMD EPYC)."]}}